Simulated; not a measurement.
{"formula": "Ni2HfSe3", "space_group": "P2_1/m", "property": "relaxed structure and formation energy", "method": {"name": "r²SCAN+rVV10", "program": "dft", "known_error": "On layered crystals in our tests, it missed measured formation enthalpies by 0.08 eV per atom and volumes by 1.9% on average. Its competing phases and elements may have used any of our builds. Put on one zero, their energies agreed within 0.13 meV per atom in nine of ten, but about one magnetic run in fifty ended in another state."}, "notes": ["A learned potential took the relaxation's first steps, and DFT finished it. No distortion of lower symmetry was looked for, except any that an order of spins or orbitals brings, so the crystal may be unstable against one.", "The values with spin–orbit coupling rest on a further run, with no atom moved and the spins started along c. All the others leave it out.", "The hull is built from a list of measured and predicted phases of these elements, in the same method. Most of those were relaxed by a learned potential and then loosely by DFT, which in a few left the potential's cell as it was.", "In our tests the cohesive energies of 22 transition metals missed by 0.4 eV per atom on average, and a compound carries its elements' errors in proportion.", "The states at the Fermi level are averaged over about 0.1 eV.", "A label such as Ni1 counts that element's sites, in the structure's order.", "Our list of phases has no other structure of this formula, so none was compared.", "Without a U, r²SCAN+rVV10 can turn an insulating sulfide or selenide with moments into a metal, as r²SCAN did GaV₄S₈ in our tests, though most such metals had no gap in HSE06 either.", "r²SCAN+rVV10 can give a metal moments that are too large, or that the real one lacks, and can choose the wrong order."], "caution": "Some of these results are doubtful; see the notes after them.", "structure": {"cell": {"a": 6.876, "b": 3.691, "c": 9.844, "beta": 102.59}, "sites": [["Ni", "2e", 0.0553, 0.25, 0.4313], ["Ni", "2e", 0.5797, 0.25, 0.0818], ["Hf", "2e", 0.2259, 0.25, 0.7004], ["Se", "2e", 0.588, 0.25, 0.8389], ["Se", "2e", 0.7294, 0.25, 0.5024], ["Se", "2e", 0.9411, 0.25, 0.1748]], "relaxed_in": "r²SCAN+rVV10", "before_relaxation": {"source": "a calculated one from the Alexandria database", "space_group": "P2_1/m", "cell": {"a": 7.161, "b": 3.741, "c": 9.903, "beta": 103.68}, "sites": [["Ni", "2e", 0.051, 0.25, 0.4292], ["Ni", "2e", 0.5758, 0.25, 0.0853], ["Hf", "2e", 0.2236, 0.25, 0.7029], ["Se", "2e", 0.5807, 0.25, 0.8432], ["Se", "2e", 0.7396, 0.25, 0.5026], ["Se", "2e", 0.933, 0.25, 0.1734]]}}, "values": {"formation_energy_eV_per_atom": -0.783, "energy_above_hull_meV_per_atom": 112, "cohesive_energy_eV_per_atom": 4.89, "band_gap_eV": 0.0, "states_at_fermi_level_per_eV_per_atom": 0.52, "unenhanced_sommerfeld_coefficient_mJ_per_K2_per_mol_of_atoms": 1.22, "density_g_per_cm3": 7.26, "volume_Å3_per_atom": 20.32, "magnetic_order": "antiferromagnetic", "kind_of_order_is_decided_in_this_method": false, "net_moment_μB_per_formula_unit": 0.0, "formation_energy_with_spin_orbit_eV_per_atom": -0.782, "band_gap_with_spin_orbit_eV": 0.0, "states_at_fermi_level_with_spin_orbit_per_eV_per_atom": 0.52, "dimensions_of_bonding": 2, "is_polar": false, "nearest_neighbours_Å": {"Ni–Se": 2.37, "Hf–Se": 2.56}, "neighbours": {"Ni1": "4 Se (2 at 2.37, 1 at 2.48 and 1 at 2.49 Å), 2 Ni at 2.50 Å and 3 Hf (1 at 2.65 and 2 at 2.78 Å) [NiSe₄ tetrahedron, angles 100 to 118°]", "Ni2": "4 Se (3 at 2.40 and 1 at 2.45 Å), 2 Ni at 2.54 Å and 2 Hf at 2.92 Å [NiSe₄ tetrahedron, angles 97 to 116°]", "Hf": "5 Se (1 at 2.56, 2 at 2.62 and 2 at 2.78 Å) and 5 Ni (1 at 2.65, 2 at 2.78 and 2 at 2.92 Å) [1 more Se at 3.54 Å]", "Se1": "3 Ni at 2.40 Å and 1 Hf at 2.56 Å", "Se2": "3 Ni (2 at 2.37 and 1 at 2.49 Å) and 2 Hf at 2.78 Å", "Se3": "2 Ni at 2.45 and 2.48 Å and 2 Hf at 2.62 Å"}, "shortest_distances_of_other_pairs_Å": {"Hf–Hf": 3.69}, "lowest_mixture_of_other_formulas": [{"formula": "HfSe2", "space_group": "P-3m1", "share_of_atoms": 0.5, "formation_energy_eV_per_atom": -1.545, "structure_is_from": "the Materials Project"}, {"formula": "Ni3Se2", "space_group": "R32", "share_of_atoms": 0.417, "formation_energy_eV_per_atom": -0.295, "structure_is_from": "the Materials Project"}, {"formula": "Ni", "share_of_atoms": 0.083}], "energy_above_that_mixture_meV_per_atom": 112}, "notes_on_the_results": {"notes": ["Through its 4 Se, Ni1 shares edges with 2 Ni and 3 Hf, and corners with 3 Ni (Ni–Se–Ni 102 to 117°) and 2 Hf. Through its 4 Se, Ni2 shares edges with 2 Ni and 2 Hf, and corners with 3 Ni (Ni–Se–Ni 101 to 117°) and 1 Hf. Through its 5 Se, Hf shares edges with 5 Ni and 2 Hf, and corners with 3 Ni.", "The strongest bonds, judged by their lengths, form layers, and the shortest contact between those is Se–Se at 3.65 Å.", "The formation energy is relative to ferromagnetic fcc Ni, hcp Hf and trigonal Se.", "The magnetic order is undecided, since the lowest states are too close to rank with confidence."]}, "run_times": {"relaxation_and_ground_state": ["The learned potential PET-OMat, first guess at the structure, which DFT may not use (12 atoms): 8 s on 4 vCPUs (Intel Xeon).", "r²SCAN+rVV10 single point (12 atoms, 36 k-points, spin-polarised): 28 s on 4 vCPUs (Intel Xeon).", "r²SCAN+rVV10 single point, 20 runs (light settings): from 8 s (12 atoms, 180 k-points) to 1.7 min (24 atoms, 108 k-points, spin-polarised) on 16 vCPUs, summing to 17 min.", "r²SCAN+rVV10 relaxation, 10 runs (spin-polarised): from 41 s (12 atoms, 378 k-points, 4 steps) to 6.3 min (24 atoms, 240 k-points, 2 steps) on 16 vCPUs, summing to 31 min.", "r²SCAN+rVV10 single point, 12 runs (spin-polarised, light settings): from 52 s (24 atoms, 96 k-points) to 11 min (12 atoms, 180 k-points) on 16 vCPUs, summing to 42 min.", "r²SCAN+rVV10 single point with band energies (24 atoms, 240 k-points, bands at 162 k-points, spin-polarised): 6.0 min on 16 vCPUs (Intel Xeon).", "r²SCAN+rVV10 single point with density of states (24 atoms, 48 k-points, 384-point k-mesh for the density of states, spin-polarised): 82 s on 16 vCPUs (Intel Xeon).", "r²SCAN+rVV10+SOC single point with density of states (24 atoms, 48 k-points, 384-point k-mesh for the density of states): 7.0 min on 16 vCPUs (Intel Xeon).", "Together these used 28 vCPU-hours."]}}